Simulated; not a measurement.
{"formula": "CsLiReBr6", "space_group": "P-31c", "property": "Bader charges", "method": {"name": "r²SCAN+rVV10, with Bader's analysis of the density", "program": "our DFT code", "known_error": "In our tests on over 100 crystals, our DFT code's and VASP's mean charges of an element differed by 0.01 e in the median, and by about 0.3 e at most, in perchlorates, where our DFT code's match a calculation with all the electrons."}, "notes": ["A Bader charge is not an oxidation state: in a salt it's usually smaller, and in an alloy it also counts how the atoms share the space.", "Our own script averages the atoms' charges, and gives any maximum of the density on a bond between two like atoms of a non-metal or metalloid to those atoms.", "The values leave out spin–orbit coupling.", "The remaining notes are on the crystal's structure and ground state.", "Without a U, the gap in r²SCAN+rVV10 of a compound with moments on an open d shell can be several times too narrow.", "With spin–orbit coupling a gap in r²SCAN+rVV10 is usually too narrow, so it needn't be nearer the real one than the gap without.", "The magnetic orders were compared without spin–orbit coupling, which is strong on Re, and can change which is lowest.", "r²SCAN+rVV10 can choose the wrong magnetic order, or give one to a crystal that really has none."], "caution": "The crystal's structure or ground state is in some doubt; see the notes after the results.", "values": {"mean_charges_e": {"Cs": 0.88, "Li": 0.91, "Re": 1.51, "Br": -0.55}, "mean_basin_volumes_Å3": {"Cs": 39.3, "Li": 3.7, "Re": 15.0, "Br": 37.2}}, "structure": {"cell": {"a": 6.712, "c": 16.265}, "sites": [["Cs", "2b", 0, 0, 0], ["Li", "2c", "1/3", "2/3", 0.25], ["Re", "2d", "2/3", "1/3", 0.25], ["Br", "12i", 0.0192, 0.3696, 0.6604]], "relaxed_in": "r²SCAN+rVV10", "starting_structure": "a calculated one from the Alexandria database"}, "ground_state": {"method": "r²SCAN+rVV10", "program": "our DFT code", "energy_above_hull_meV_per_atom": 80, "magnetic_order": "antiferromagnetic"}, "notes_on_the_results": {"notes": ["The basins leave out 11% of the cell, where the density is under 0.001 electrons per bohr³.", "The remaining notes are on the crystal's structure and ground state.", "The ground state's band edges weren't searched for again with spin–orbit coupling, so its gap with that may be too wide."]}, "run_times": {"this_property": ["Our DFT code, r²SCAN+rVV10 single point with Bader charges (36 atoms, 54 k-points, spin-polarised): 2.7 min on 16 vCPUs (Intel Xeon)."]}}